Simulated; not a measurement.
{"formula": "Cu3VO6", "space_group": "Cmc2_1", "property": "phonon spectrum", "method": {"name": "harmonic phonons by finite displacements in r²SCAN", "program": "The DFT code for the forces and phonopy 4.13 for the interpolation, with our own scripts for the force constants and sums", "known_error": "In our tests of r²SCAN on magnetic insulators, mostly with a U, the highest optical frequency at Γ, without any longitudinal shift, was typically 1% from the measured one and at worst 35% (17 crystals), and the entropy, which lacks the spins' part, up to 22% too low (4)."}, "notes": ["The force constants are from frozen waves at 6 distinct wavevectors, on a superlattice that is at least 10 Å across.", "The LO–TO splitting is from Born charges and ε∞ found by perturbation theory with PBEsol+U, on the crystal as relaxed in PBEsol+U, with a U of 7 eV on Cu and 2.4 eV on V, so the longitudinal modes and the highest frequency are less sure than the rest.", "The optical frequencies at Γ are without the shift of the longitudinal modes.", "The sums over the modes are given whether or not the crystal survives to each temperature, and leave out anharmonicity, thermal expansion and the spins' part.", "An instability between the calculated wavevectors could be missed, as could a weak one to a uniform strain.", "The Debye temperature is that of a Debye spectrum with the same mean frequency, and can lie far from the usual one, which rests on the sound waves.", "The dispersion's lines are in the reciprocal axes of the conventional cell, and run from Γ up to the wave that doubles the primitive cell. A point with * is interpolated, which is least sure for the lowest branches, and can make a real mode imaginary. At ζ = 0 the longitudinal modes have their shift for that direction.", "Wavevectors q are in the reciprocal axes of the conventional cell. After ≡ comes the shortest equivalent one.", "The remaining notes are on the crystal's structure and ground state.", "r²SCAN can choose the wrong magnetic order, or give one to a crystal that really has none."], "caution": "The crystal's structure or ground state is in some doubt; see the notes after the results.", "structure": {"cell": {"a": 7.934, "b": 11.853, "c": 5.303}, "sites": [["Cu", "4a", 0, 0.0074, 0], ["Cu", "8b", 0.181, 0.3916, 0.13], ["V", "4a", 0, 0.3018, 0.5988], ["O", "4a", 0, 0.3374, 0.9235], ["O", "4a", 0, 0.4192, 0.3877], ["O", "8b", 0.1581, 0.0036, 0.7493], ["O", "8b", 0.1693, 0.2247, 0.5321]], "relaxed_in": "r²SCAN", "starting_structure": "a calculated one from the Alexandria database"}, "values": {"has_imaginary_modes": false, "highest_frequency_cm-1": 973, "optical_frequencies_at_gamma_cm-1": [52, 60, 62, 68, 74, 79, 103, 133, 141, 150, 154, 173, 183, 188, 188, 193, 208, 210, 246, 250, 254, 264, 275, 296, 301, 302, 313, 330, 331, 356, 360, 377, 379, 380, 416, 420, 425, 431, 447, 482, 502, 514, 540, 593, 594, 638, 645, 645, 651, 668, 677, 736, 749, 887, 916, 925, 940], "highest_longitudinal_frequency_at_gamma_cm-1": 973, "frequencies_at_zone_boundary_cm-1": {"q = (1, 0, 0) ≡ (0, 1, 0)": [32, 37, 51, 57, 65, 71, 72, 76, 89, 95, 118, 131, 140, 161, 168, 173, 190, 199, 204, 214, 221, 227, 227, 259, 267, 272, 292, 312, 316, 327, 329, 340, 352, 356, 371, 381, 385, 417, 421, 428, 435, 443, 490, 498, 508, 541, 594, 594, 638, 645, 650, 656, 669, 677, 734, 772, 887, 919, 922, 968], "q = (1/2, 1/2, 0)": [38, 47, 50, 55, 68, 75, 80, 91, 98, 108, 121, 123, 128, 148, 170, 173, 177, 192, 203, 210, 226, 229, 239, 251, 265, 286, 294, 308, 316, 327, 335, 338, 349, 357, 361, 366, 402, 414, 424, 428, 434, 438, 499, 508, 510, 536, 594, 596, 638, 645, 646, 654, 666, 679, 746, 746, 911, 912, 933, 940], "q = (1/2, 1/2, 1/2)": [47, 47, 74, 74, 93, 93, 104, 104, 114, 114, 137, 137, 152, 152, 169, 169, 186, 186, 205, 205, 215, 215, 247, 247, 272, 272, 288, 288, 319, 319, 345, 345, 364, 364, 375, 375, 385, 385, 414, 414, 430, 430, 500, 500, 556, 556, 598, 598, 622, 622, 672, 672, 686, 686, 747, 747, 908, 908, 930, 930], "q = (1, 0, 1/2) ≡ (0, 1, 1/2)": [47, 47, 58, 58, 87, 87, 117, 117, 118, 118, 141, 141, 144, 144, 161, 161, 191, 191, 193, 193, 235, 235, 237, 237, 275, 275, 299, 299, 318, 318, 343, 343, 358, 358, 373, 373, 383, 383, 422, 422, 429, 429, 497, 497, 557, 557, 594, 594, 626, 626, 658, 658, 689, 689, 760, 760, 903, 903, 932, 932], "q = (0, 0, 1/2)": [59, 59, 64, 64, 88, 88, 111, 111, 114, 114, 134, 134, 146, 146, 166, 166, 190, 190, 202, 202, 232, 232, 235, 235, 272, 272, 287, 287, 319, 319, 341, 341, 361, 361, 379, 379, 391, 391, 420, 420, 421, 421, 497, 497, 557, 557, 595, 595, 626, 626, 657, 657, 694, 694, 766, 766, 902, 902, 930, 930]}, "dispersion_cm-1": {"(ζ, 0, 0)": {"ζ = 0": [0, 0, 0, 52, 60, 62, 68, 74, 79, 105, 133, 142, 150, 154, 173, 183, 188, 189, 193, 208, 210, 246, 250, 260, 264, 275, 296, 301, 302, 313, 330, 348, 356, 360, 377, 379, 380, 416, 420, 427, 431, 447, 482, 505, 533, 540, 593, 594, 638, 645, 645, 651, 668, 683, 736, 749, 916, 925, 929, 940], "ζ = 1/2*": [41, 41, 47, 54, 69, 74, 82, 89, 100, 112, 122, 124, 125, 146, 165, 179, 182, 188, 200, 210, 226, 230, 240, 249, 265, 288, 293, 306, 322, 324, 329, 341, 349, 358, 362, 368, 402, 413, 422, 430, 434, 437, 500, 507, 512, 536, 594, 596, 638, 646, 647, 652, 666, 679, 740, 750, 907, 918, 932, 941], "ζ = 1": [32, 37, 51, 57, 65, 71, 72, 76, 89, 95, 118, 131, 140, 161, 168, 173, 190, 199, 204, 214, 221, 227, 227, 259, 267, 272, 292, 312, 316, 327, 329, 340, 352, 356, 371, 381, 385, 417, 421, 428, 435, 443, 490, 498, 508, 541, 594, 594, 638, 645, 650, 656, 669, 677, 734, 772, 887, 919, 922, 968]}, "(0, ζ, 0)": {"ζ = 0": [0, 0, 0, 52, 62, 68, 74, 76, 79, 103, 133, 141, 150, 154, 173, 183, 188, 193, 202, 208, 212, 248, 250, 254, 264, 275, 297, 301, 302, 313, 331, 331, 356, 362, 377, 380, 381, 416, 420, 425, 434, 451, 482, 502, 514, 540, 593, 594, 638, 645, 651, 660, 670, 677, 736, 772, 887, 916, 925, 973], "ζ = 1/2*": [24, 32, 43, 46, 59, 61, 73, 78, 86, 107, 123, 132, 147, 156, 170, 173, 190, 202, 204, 209, 211, 237, 245, 256, 266, 274, 291, 307, 315, 316, 330, 336, 356, 358, 375, 379, 383, 417, 423, 424, 434, 447, 485, 501, 511, 540, 593, 594, 638, 645, 650, 659, 670, 677, 735, 772, 887, 918, 923, 971], "ζ = 1": [32, 37, 51, 57, 65, 71, 72, 76, 89, 95, 118, 131, 140, 161, 168, 173, 190, 199, 204, 214, 221, 227, 227, 259, 267, 272, 292, 312, 316, 327, 329, 340, 352, 356, 371, 381, 385, 417, 421, 428, 435, 443, 490, 498, 508, 541, 594, 594, 638, 645, 650, 656, 669, 677, 734, 772, 887, 919, 922, 968]}, "(0, 0, ζ)": {"ζ = 0": [0, 0, 0, 52, 60, 62, 69, 79, 85, 103, 133, 141, 150, 156, 174, 183, 188, 188, 193, 210, 216, 246, 251, 254, 264, 278, 296, 302, 302, 313, 330, 331, 356, 360, 378, 379, 380, 416, 425, 425, 431, 447, 482, 502, 514, 540, 593, 601, 638, 645, 645, 668, 677, 711, 749, 773, 887, 916, 925, 940], "ζ = 1/4*": [29, 47, 56, 74, 74, 77, 83, 90, 101, 130, 132, 140, 142, 151, 168, 178, 184, 187, 199, 201, 220, 237, 243, 247, 247, 279, 293, 308, 319, 326, 328, 335, 353, 363, 376, 377, 383, 418, 420, 420, 423, 434, 487, 505, 525, 553, 592, 600, 627, 651, 651, 660, 679, 706, 755, 772, 892, 912, 926, 936], "ζ = 1/2": [59, 59, 64, 64, 88, 88, 111, 111, 114, 114, 134, 134, 146, 146, 166, 166, 190, 190, 202, 202, 232, 232, 235, 235, 272, 272, 287, 287, 319, 319, 341, 341, 361, 361, 379, 379, 391, 391, 420, 420, 421, 421, 497, 497, 557, 557, 595, 595, 626, 626, 657, 657, 694, 694, 766, 766, 902, 902, 930, 930]}}, "density_of_states": {"bin_width_cm-1": 50, "percent_of_modes": [2, 10, 10, 9, 9, 5, 8, 8, 8, 2, 4, 4, 4, 6, 2, 2, 0, 1, 6, 0]}, "mean_frequency_cm-1": 370, "mean_frequency_by_element_cm-1": {"Cu": 217, "V": 405, "O": 441}, "debye_temperature_of_the_mean_frequency_K": 710, "widest_gap_cm-1": 114, "branch_groups": [{"branches": 42, "range_cm-1": [0, 451], "kinetic_energy_percent": {"O": 51, "Cu": 40}}, {"branches": 4, "range_cm-1": [482, 562], "kinetic_energy_percent": {"O": 89}}, {"branches": 2, "range_cm-1": [592, 601], "kinetic_energy_percent": {"O": 91}}, {"branches": 6, "range_cm-1": [618, 711], "kinetic_energy_percent": {"O": 76, "Cu": 13, "V": 11}}, {"branches": 2, "range_cm-1": [734, 773], "kinetic_energy_percent": {"O": 81, "V": 18}}, {"branches": 4, "range_cm-1": [887, 973], "kinetic_energy_percent": {"O": 80, "V": 20}}], "zero_point_energy_meV_per_atom": 68.8, "vibrational_free_energy_meV_per_atom": {"50 K": 68, "100 K": 66, "200 K": 56, "298 K": 38, "600 K": -53, "1000 K": -228}, "vibrational_entropy_J_per_K_mol_atoms": {"50 K": 2.1, "100 K": 6.2, "200 K": 14.3, "298 K": 21.0, "600 K": 35.7, "1000 K": 47.8}, "isochoric_heat_capacity_J_per_K_mol_atoms": {"50 K": 3.8, "100 K": 8.4, "200 K": 15.0, "298 K": 18.7, "600 K": 22.9, "1000 K": 24.1}, "isochoric_specific_heat_at_298_K_J_per_g_K": 0.554, "mean_on_site_force_constant_N_per_m": {"Cu": 267, "V": 732, "O": 238}, "rms_displacement_along_one_axis_at_298_K_Å": {"Cu": 0.107, "V": 0.085, "O": 0.116}, "rms_displacement_along_one_axis_at_0_K_Å": {"Cu": 0.046, "V": 0.04, "O": 0.062}, "rms_displacement_by_axis_at_298_K_Å": {"Cu": {"a": 0.074, "b": 0.131, "c": 0.109}, "V": {"a": 0.083, "b": 0.089, "c": 0.082}, "O": {"a": 0.107, "b": 0.135, "c": 0.105}}}, "ground_state": {"method": "r²SCAN", "program": "dft", "energy_above_hull_meV_per_atom": 64, "magnetic_order": "antiferromagnetic"}, "notes_on_the_results": {"notes": ["The zone's boundary is listed only where a wave doubles the cell. The softest mode there has 63% of its kinetic energy on O, 20% on Cu and 17% on V. O moves furthest.", "The forces are those of its calculated antiferromagnetic order at 0 K.", "The remaining notes are on the crystal's structure and ground state.", "Without a U, the gap in r²SCAN of a compound with moments on an open d shell can be several times too narrow."]}, "run_times": {"this_property": ["r²SCAN single point, 146 runs (spin-polarised): from 2.0 min (40 atoms, 128 k-points) to 8.3 min (80 atoms, 64 k-points) on 16 vCPUs (AMD EPYC), summing to 13 h.", "PBEsol+U single point, 4 runs (40 atoms, spin-polarised): from 33 s (24 k-points) to 4.4 min (96 k-points) on 4 vCPUs, summing to 9.9 min.", "PBEsol+U search for the lowest filling of the orbitals (40 atoms, 6 k-points, spin-polarised, light settings): 5.5 min on 4 vCPUs (Intel Xeon Platinum 8488C).", "PBEsol+U relaxation (40 atoms, 36 k-points, spin-polarised, 7 steps): 2.1 min on 4 vCPUs (Intel Xeon 6975P-C).", "PBEsol+U single point with band energies (40 atoms, 96 k-points, bands at 85 k-points, spin-polarised): 2.4 min on 16 vCPUs (Intel Xeon 6975P-C).", "PBEsol+U single point with band energies, 2 runs (40 atoms, 96 k-points, spin-polarised): 5.1 min (bands at 17 k-points) and 6.2 min (bands at 36 k-points) on 4 vCPUs (Intel Xeon).", "PBEsol+U DFPT permittivity and Born charges with their ground state (40 atoms, 48 k-points, further k-points of its own for the field's response, spin-polarised): 4.5 min on 16 vCPUs (AMD EPYC).", "phonopy, phonon spectrum and thermal properties from given force constants (20 atoms): 4 s on 4 vCPUs (AMD EPYC).", "phonopy, phonon density of states from given force constants (20 atoms): 3 s on 4 vCPUs (AMD EPYC).", "phonopy, phonon dispersion from given force constants (20 atoms): 2 s on 4 vCPUs (AMD EPYC).", "Together these used 213 vCPU-hours."]}}